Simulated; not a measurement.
{"formula": "YSc2N3", "space_group": "P-3m1", "property": "Seebeck coefficient against doping and temperature", "of": {"carriers": "electrons"}, "method": {"name": "Boltzmann equation at a constant relaxation time, on HSE06's bands with spin–orbit coupling, as our own script fitted them to its levels and r²SCAN's", "program": "The DFT code and BoltzTraP2 26.3.1", "known_error": "In our tests on 16 doped crystals with gaps under 1 eV in r²SCAN, it missed 66 measured coefficients by 20 μV/K in the median, and nine in ten by under 70. Our checks add no k-points between the lines that a note describes, so a value can occasionally be off by several times what they show, above all where many bands cross near an edge, as in a supercell."}, "notes": ["Each mass is that of one parabolic band with as many electrons and the same conductivity or Seebeck coefficient. Those are of the electrons alone, and count the undoped crystal's own among them.", "The values without an axis are for grains of all orientations side by side.", "While one sign of carrier conducts, the coefficient depends on how the relaxation time changes with energy, and not on its length. The second set of values has scattering in proportion to the density of states, which in doped crystals missed measurements by more, nearly always falling short, and sometimes had the wrong sign.", "The highest power factor is sought among the dopings of 10¹⁷ to 10²¹ per cm³ that give the coefficient the carriers' own sign, and leave the Fermi level within 0.5 eV of the gap.", "Doping only moves the Fermi level in the static crystal's bands, which is crude at 10²¹ per cm³. Phonon drag and polarons are left out, and whether the crystal can be so doped or so heated isn't calculated."], "caution": "Some of these results are doubtful; see the notes after them.", "structure": {"cell": {"a": 3.278, "c": 8.029}, "sites": [["Y", "1a", 0, 0, 0], ["Sc", "2d", "1/3", "2/3", 0.3404], ["N", "1b", 0, 0, 0.5], ["N", "2d", "1/3", "2/3", 0.8198]], "relaxed_in": "r²SCAN", "starting_structure": "a calculated one from the Open Quantum Materials Database"}, "values": {"net_doping_per_cm3": [1e+18, 1e+19, 1e+20, 1e+21], "seebeck_coefficient_microvolt_per_K": {"300 K": [-449, -255, -94, -23], "600 K": [-540, -343, -160, -45], "900 K": [-541, -396, -207, -67]}, "seebeck_coefficient_with_scattering_by_density_of_states_microvolt_per_K": {"300 K": [-402, -211, -63, -11], "600 K": [-491, -295, -119, -22], "900 K": [-509, -345, -160, -34]}, "seebeck_coefficient_by_axis_microvolt_per_K": {"a": {"300 K": [-449, -255, -94, -23], "600 K": [-540, -343, -160, -45], "900 K": [-540, -396, -207, -67]}, "c": {"300 K": [-449, -255, -94, -23], "600 K": [-540, -343, -160, -46], "900 K": [-543, -395, -206, -68]}}, "conductivity_over_relaxation_time_1e18_per_ohm_m_s": {"300 K": [0.11, 1.1, 11, 87], "600 K": [0.11, 1.1, 10, 86], "900 K": [0.11, 1.0, 9.9, 85]}, "conductivity_over_relaxation_time_by_axis_1e18_per_ohm_m_s": {"a": {"300 K": [0.11, 1.1, 11, 86], "600 K": [0.11, 1.1, 10, 85], "900 K": [0.11, 1.0, 9.9, 84]}, "c": {"300 K": [0.11, 1.1, 11, 88], "600 K": [0.11, 1.1, 10, 87], "900 K": [0.11, 1.0, 10, 86]}}, "undoped_seebeck_coefficient_microvolt_per_K": {"600 K": -285, "900 K": -195}, "undoped_seebeck_coefficient_with_scattering_by_density_of_states_microvolt_per_K": {"600 K": -377, "900 K": -307}, "undoped_seebeck_coefficient_by_axis_microvolt_per_K": {"a": {"600 K": -277, "900 K": -187}, "c": {"600 K": -300, "900 K": -212}}, "undoped_conductivity_over_relaxation_time_1e18_per_ohm_m_s": {"600 K": 0.0011, "900 K": 0.042}, "undoped_conductivity_over_relaxation_time_by_axis_1e18_per_ohm_m_s": {"a": {"600 K": 0.0011, "900 K": 0.042}, "c": {"600 K": 0.0011, "900 K": 0.042}}, "undoped_carriers_of_each_sign_per_cm3": {"600 K": 6900000000000000.0, "900 K": 2.7e+17}, "fermi_level_above_the_conduction_band_bottom_eV": {"300 K": [-0.07, 0.0, 0.1, 0.45], "600 K": [-0.2, -0.07, 0.08, 0.45], "900 K": [-0.34, -0.16, 0.04, 0.44]}, "conductivity_mass_in_electron_masses": {"300 K": [0.25, 0.25, 0.27, 0.32], "600 K": [0.26, 0.27, 0.27, 0.33], "900 K": [0.28, 0.28, 0.28, 0.33]}, "seebeck_mass_in_electron_masses": {"300 K": [0.71, 0.71, 0.72, 0.76], "600 K": [0.72, 0.72, 0.72, 0.76], "900 K": [0.73, 0.73, 0.73, 0.77]}, "highest_power_factor_over_relaxation_time_1e10_W_per_m_K2_s": {"300 K": 9.9, "600 K": 27, "900 K": 48}, "doping_at_that_power_factor_per_cm3": {"300 K": 5e+19, "600 K": 1e+20, "900 K": 3e+20}, "seebeck_coefficient_at_that_power_factor_microvolt_per_K": {"300 K": -132, "600 K": -137, "900 K": -138}, "gap_of_these_bands_eV": 0.9}, "ground_state": {"method": "r²SCAN", "program": "dft", "energy_above_hull_meV_per_atom": 54, "magnetic_order": "none"}, "notes_on_the_results": {"notes": ["The bands are r²SCAN's, corrected by a fit to HSE06's own levels at 55 k-points. Near the edges the fit misses a point that is left out of it by about 2 meV, on average.", "The bands have a gap of 0.90 eV, against a gap of 0.35 eV in r²SCAN with spin–orbit coupling.", "Within 0.3 eV of their bottom, the conduction bands have minima at M (3 valleys). Valleys with a barrier of under 15 meV between them count as one. Where two bands cross, the interpolation can make the crossing look like a valley.", "The sums count the calculated bands' states within 1.2 eV of the band edges, with BoltzTraP2's limit on the Fermi function's argument (fd._FD_XMAX) set to 60. For the second set, our script finds the mean squared velocity at each energy in bins of 0.005 meV, on up to eight randomly shifted k-meshes.", "BoltzTraP2 interpolated the bands from 694 k-points that symmetry leaves distinct, and misses further points near the edges by about 2 meV. The crystal's lattice planes lie up to 8.0 Å apart, so each k-point near a band edge was put on a line of 20 across the zone, at right angles to those planes. As a check, the sums were repeated with lines of half as many, and with a Fourier series that is smoother from one line to the next, each time with other random shifts. That changes the given tables of Seebeck coefficients and conductivities by 2% or less, with a coefficient's size taken as at least 86 μV/K and at most 500.", "The undoped crystal's own electrons and holes change the coefficient by 10 μV/K or more up to 10¹⁸ per cm³ at 900 K, and the second set's often at heavier doping and lower temperature too. Those values hang on the gap, and on giving electrons and holes the same relaxation time.", "The undoped values hang on the gap, and the coefficient above all on the assumption that electrons and holes have the same relaxation time. At 600 K they hold only for a perfect crystal, since a real one's defects can outnumber so few carriers. At 300 K so few carriers cross the gap that they aren't given.", "The remaining notes are on the crystal's structure and ground state.", "In r²SCAN, a gap as narrow as this crystal's is often half the real one, or less."]}, "run_times": {"this_property": ["r²SCAN+SOC single point with band energies, 3 runs (6 atoms, 243 k-points): from 6 s (bands at 94 k-points) to 8 s (bands at 115 k-points) on 16 vCPUs (AMD EPYC), summing to 21 s.", "r²SCAN+SOC single point with band energies, 2 runs (6 atoms, 243 k-points): 10 s (bands at 19 k-points) and 11 s (bands at 4 k-points) on 4 vCPUs (AMD EPYC).", "Gaussian-process model of a hybrid's correction to the bands, 3 runs: 1 s each on 4 vCPUs (Intel Xeon), summing to 3 s.", "HSE06+SOC single point with band energies, 2 runs (6 atoms, 144 k-points, light settings): 43 s (bands at 16 k-points) and 49 s (bands at 20 k-points) on 16 vCPUs (AMD EPYC).", "r²SCAN+SOC single point with band energies, 2 runs (6 atoms, 243 k-points, bands at 236 k-points): 10 to 14 s each on 16 vCPUs (Intel Xeon).", "BoltzTraP2, band interpolation and Boltzmann transport, 3 runs (6 atoms, 5 bands): from 23 s (694 irreducible k-points) to 27 s (569 irreducible k-points) on 4 vCPUs (AMD EPYC), summing to 75 s.", "BoltzTraP2, band interpolation and search for valleys (6 atoms, 5 bands, 228 irreducible k-points): 5 s on 4 vCPUs (AMD EPYC).", "Together these used 43 vCPU-minutes."]}}